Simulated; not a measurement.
{"formula": "Mg2RhGe2", "space_group": "C2/m", "property": "plasma frequency and Fermi velocity", "method": {"name": "r²SCAN", "program": "The DFT code and BoltzTraP2 26.3.1", "known_error": "In our tests on 28 metals, its plasma frequencies missed the measured ones by 13% in the median and were mostly too high, most of all in the magnets Fe and FeSn, at 1.7 and 2.6 times the measured."}, "notes": ["BoltzTraP2 interpolated the bands from 907 irreducible k-points. The sums over the Fermi surface are at 300 K, without spin–orbit coupling. The plasma frequency is Drude's, unscreened. All electrons are taken to have one mean free path λ, which isn't calculated. Correlations that make electrons heavier are left out."], "structure": {"cell": {"a": 9.78, "b": 4.095, "c": 9.847, "beta": 115.77}, "sites": [["Mg", "4i", 0.001, 0, 0.1767], ["Mg", "4i", 0.1899, 0, 0.6155], ["Rh", "4i", 0.2807, 0, 0.1572], ["Ge", "4i", 0.3561, 0, 0.9437], ["Ge", "4i", 0.474, 0, 0.6138]], "relaxed_in": "r²SCAN", "starting_structure": "a calculated one from the Alexandria database"}, "values": {"plasma_frequency_eV": 4.6, "rms_fermi_velocity_1e5_m_per_s": 7.39, "resistivity_times_mean_free_path_1e-16_ohm_m2": 18.1, "lowest_plasma_frequency_eV": 3.41, "highest_plasma_frequency_eV": 5.79, "resistivity_times_mean_free_path_along_best_axis_1e-16_ohm_m2": 11.9, "resistivity_times_mean_free_path_along_worst_axis_1e-16_ohm_m2": 29.9}, "ground_state": {"method": "r²SCAN", "program": "dft", "energy_above_hull_meV_per_atom": 36, "magnetic_order": "none"}, "notes_on_the_results": {"notes": ["The plasma frequency is 5.79 eV along b, 4.27 at 6° from the normal to the ab plane and 3.41 at 6° from a, with a root mean square of 4.60. On their own k-mesh, these sums have 0.26 states per eV and atom at the Fermi level.", "The resistivity times λ is 11.9 × 10⁻¹⁶ Ω m² along b, 20.6 at 7° from the normal to the ab plane and 29.9 at 7° from a, with a harmonic mean of 18.1."]}, "run_times": {"this_property": ["r²SCAN single point with band energies, 5 runs (10 atoms, 288 k-points): from 11 s (bands at 134 k-points) to 25 s (bands at 907 k-points) on 16 vCPUs (AMD EPYC), summing to 81 s.", "BoltzTraP2, band interpolation and Boltzmann transport, 3 runs (10 atoms, 5 bands): from 5 s (134 irreducible k-points) to 8 s (907 irreducible k-points) on 4 vCPUs (AMD EPYC), summing to 18 s.", "Together these used 23 vCPU-minutes."]}}